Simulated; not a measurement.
{"material": "amorphous SiO₂/largely crystalline HfO₂ with an oxide layer of 75% Nd and 25% Sm", "family": "dipole layers between amorphous silica and largely crystalline hafnia", "design": {"dopant": "Sm", "codopant": "Nd", "share": 75}, "added_cations_1e14_per_cm2": {"Nd": 5.44, "Sm": 1.81}, "method": "Learned potentials made this structure. NEP89 quenched the two films, and PET-MAD relaxed them, and then, with every mass set to 25 u, melted the middle of the stack at 5000 K, held it at 3200 K for 4.5 ps, cooled it to 1400 K in 9 ps and then to 100 K, and relaxed it. r²SCAN in our DFT code at 500 eV (PAW, Γ point, dipole correction) then relaxed it for up to 12 steps, towards 0.12 eV/Å. Atoms tagged 0 stayed where the potentials put them, and those tagged 2 moved as one body. The undoped stacks' and crystalline oxides' values were calculated beforehand in our DFT code, with the same PAW files. A threshold shift is the vacuum step of a blank, which is the same stack with a layer of HfO₂, less this stack's. The learned potential is poor for open 4f shells, so it melted La in place of Nd, and only the DFT relaxation tells the two apart. There Nd is trivalent, with its 4f electrons held in the core, so their levels are left out of the gap. The learned potential is poor for open 4f shells, so it melted Y in place of Sm, and only the DFT relaxation tells the two apart. There Sm is trivalent, with its 4f electrons held in the core, so their levels are left out of the gap.", "check_against_measurements": "This method missed its check: for six elements, differences between mean shifts were 0.32 V off, where 0.25 was allowed and predicting no change gives 0.44. That supports a large change's direction, and not its size. The other quantities are unchecked. No measured shift was compared for Nd. No measured shift was compared for Sm.", "limits": "There is no silicon channel, gate metal or fixed charge, and the layer was put at the interface by hand. The potentials have no explicit long-range electrostatics. PET-MAD's energies favour large dipoles more than r²SCAN's do, so it probably exaggerates differences between layers. The slab's free faces can set its gap. The melt's height is fixed by an assumed volume for each oxide, which the added thickness mostly repeats.", "note": "This is one small glass. Its step scatters from glass to glass by 0.6 to 1.2 V, depending on the layer, so only the mean of many is a prediction. A state's shares are as our DFT code divides it among the atoms, and another division would give other shares.", "caution": "Some of these results are doubtful; see the notes after them.", "zero_of_the_shifts": "The blank only adds HfO₂ to HfO₂, which should shift nothing, yet its vacuum step lies 0.26 ± 0.05 V from that of the stack with no layer, for an unknown cause. So the zero of these shifts is unsure by about that much, and those from the blank were mostly more negative than the measured ones.", "threshold_shift_of_all_cells_V": {"mean": -0.48, "standard_error": 0.07, "cells": 128, "mean_from_the_stack_with_no_layer": -0.215}, "r2SCAN": {"vacuum_step_hafnia_less_silica_eV": -0.784, "slab_gap_eV": 4.341, "highest_filled_state_shares": {"Si": 0.01, "O": 0.95, "Hf": 0.01, "Nd": 0.02, "Sm": 0.01}, "lowest_empty_state_shares": {"Si": 0.0, "O": 0.45, "Hf": 0.44, "Nd": 0.1, "Sm": 0.0}, "threshold_shift_V": -0.067, "largest_force_left_eV_per_angstrom": 0.321, "dopants": {"Nd": {"effective_coordination_number": 5.88, "oxygen_bond_angstrom": 2.415, "share_of_its_oxygens_on_Si": 0.27, "share_of_its_oxygens_on_Hf": 0.73}, "Sm": {"effective_coordination_number": 5.67, "oxygen_bond_angstrom": 2.303, "share_of_its_oxygens_on_Si": 0.55, "share_of_its_oxygens_on_Hf": 0.45}}, "Si_O_Si_bridges": 44, "oxygens_on_one_Si": 8, "O_O_bonds": 0}, "structure_from_the_learned_potentials": {"cell_angstrom": [10.5, 10.5, 29.0], "elements": "Si O Si O O O O O O Si O O O O Si Si O Si O Si O O O O Si O Si Si O O Si O O Si Si Si O O O Si O Si O O O Si Si Si Si O O O O O O O O O O O Si Si O O Si O O Si O O O O O O O Hf Hf O O Hf O O O Hf O O Hf O Hf O O Hf O Hf O O Hf Hf O O Hf O O Hf O O O O Hf Hf Hf O O O O O Hf O Hf O O O O O O O O Hf Hf O O O Hf Hf Hf O O O O O O Hf Hf O Nd O O O Nd Sm O O Nd O Nd O Sm O O Nd Nd O O O", "tags": "00010100001101010001111001111001111101100101001000011001000111011110001111212111112121212121211111221211212122221112212222211211122122121222122211111111111111111111", "positions_angstrom": [[9.522, 5.212, 6.31], [1.116, 10.161, 7.52], [8.882, 2.516, 6.303], [1.335, 7.047, 12.346], [2.77, 6.05, 5.477], [8.098, 3.453, 12.103], [8.828, 3.955, 5.526], [6.67, 3.954, 8.876], [2.35, 8.626, 5.595], [1.227, 9.735, 5.93], [4.711, 5.222, 12.536], [9.604, 5.526, 12.39], [7.623, 1.512, 6.036], [4.188, 8.382, 9.852], [9.323, 7.994, 6.249], [3.365, 4.468, 9.047], [2.025, 3.406, 5.215], [4.542, 7.228, 8.76], [2.175, 1.933, 7.265], [2.765, 9.165, 10.081], [8.411, 1.313, 10.361], [0.9, 1.831, 9.506], [2.616, 2.298, 11.616], [5.944, 7.46, 7.942], [6.15, 8.318, 6.562], [5.386, 10.264, 12.489], [10.226, 7.01, 12.09], [10.427, 8.197, 9.282], [2.791, 0.115, 9.334], [8.635, 5.38, 7.677], [1.447, 2.0, 5.808], [7.306, 9.487, 10.691], [6.103, 2.274, 10.917], [5.041, 6.697, 13.063], [9.429, 4.204, 11.516], [1.483, 2.854, 10.664], [1.71, 0.561, 5.087], [4.265, 3.157, 9.412], [3.614, 7.489, 13.473], [3.375, 7.465, 6.046], [9.518, 6.581, 5.467], [7.599, 1.953, 11.617], [7.717, 8.217, 6.142], [4.298, 5.758, 9.397], [3.365, 7.484, 7.671], [2.111, 4.739, 6.191], [2.252, 8.273, 12.951], [8.258, 4.146, 8.652], [6.875, 0.624, 7.202], [3.033, 4.495, 7.486], [9.944, 7.774, 7.755], [9.878, 3.818, 18.644], [0.198, 3.235, 11.581], [5.924, 9.937, 6.654], [8.842, 2.826, 7.901], [9.793, 9.639, 9.73], [4.935, 7.755, 5.59], [0.576, 4.932, 6.689], [10.242, 9.147, 5.561], [1.528, 8.292, 9.463], [8.332, 10.307, 9.701], [5.784, 2.672, 9.315], [5.98, 1.523, 8.194], [9.922, 7.213, 10.482], [6.471, 9.144, 12.117], [9.051, 4.473, 9.988], [5.724, 6.621, 14.553], [1.67, 0.915, 8.418], [10.326, 1.927, 5.931], [8.086, 10.448, 8.047], [2.028, 4.246, 9.93], [5.902, 7.601, 12.011], [8.238, 5.228, 16.256], [7.013, 3.882, 18.899], [1.441, 4.647, 23.908], [8.382, 10.446, 17.282], [8.446, 6.092, 22.378], [10.156, 6.388, 18.142], [8.43, 8.764, 19.076], [10.14, 7.696, 19.672], [8.039, 1.176, 15.729], [1.38, 0.915, 20.285], [6.689, 2.256, 21.902], [10.311, 2.072, 19.643], [1.434, 2.204, 23.845], [6.7, 9.267, 16.406], [3.19, 3.499, 23.484], [1.294, 6.331, 20.187], [6.691, 3.506, 23.489], [1.697, 3.291, 19.461], [4.944, 9.898, 23.905], [3.156, 1.8, 19.682], [10.188, 7.499, 21.887], [5.137, 4.998, 18.635], [8.436, 1.413, 20.223], [1.044, 8.797, 18.862], [6.553, 2.068, 19.722], [5.066, 9.882, 17.531], [6.694, 10.226, 22.091], [8.447, 9.904, 23.902], [8.44, 5.211, 18.215], [3.194, 4.97, 22.093], [10.07, 3.524, 14.505], [6.814, 7.634, 19.769], [10.19, 10.225, 22.081], [3.679, 8.437, 16.982], [3.189, 2.249, 21.897], [10.056, 0.878, 18.036], [4.944, 0.841, 22.382], [10.194, 8.753, 23.471], [1.442, 0.838, 22.37], [10.183, 2.253, 21.891], [0.746, 1.104, 15.21], [4.954, 0.998, 20.37], [6.655, 6.425, 18.138], [8.442, 2.211, 23.854], [4.944, 6.088, 22.381], [2.504, 2.224, 16.9], [3.195, 8.751, 23.475], [6.704, 7.504, 21.896], [3.197, 7.498, 21.892], [3.196, 10.222, 22.084], [4.938, 4.65, 23.913], [4.61, 3.162, 19.185], [3.244, 5.874, 18.295], [1.443, 7.456, 23.84], [5.374, 8.875, 19.276], [4.221, 2.674, 15.931], [1.219, 3.067, 15.406], [8.454, 7.46, 23.853], [6.693, 4.977, 22.099], [2.993, 3.332, 14.462], [8.442, 0.845, 22.376], [1.443, 6.084, 22.374], [1.27, 5.012, 18.52], [4.937, 2.206, 23.858], [8.446, 6.29, 20.194], [4.949, 7.457, 23.851], [8.443, 4.654, 23.909], [10.193, 4.971, 22.088], [4.873, 4.452, 16.639], [6.699, 8.754, 23.481], [10.189, 3.5, 23.48], [1.445, 9.898, 23.895], [9.894, 10.238, 13.911], [6.621, 0.788, 18.177], [5.565, 2.525, 14.301], [7.816, 1.177, 12.983], [7.962, 3.391, 14.805], [6.234, 0.324, 14.473], [9.455, 9.258, 16.025], [5.116, 6.27, 20.252], [3.509, 6.382, 15.891], [4.635, 0.686, 16.015], [7.886, 7.481, 15.213], [2.529, 9.277, 11.685], [4.308, 3.141, 12.549], [1.581, 9.043, 14.187], [9.551, 7.972, 13.169], [3.136, 8.023, 19.564], [1.576, 10.268, 16.88], [7.355, 9.105, 13.533], [1.515, 4.828, 16.516], [3.349, 0.176, 18.485]]}, "structure_after_r2SCAN": {"cell_angstrom": [10.5, 10.5, 29.0], "elements": "Si O Si O O O O O O Si O O O O Si Si O Si O Si O O O O Si O Si Si O O Si O O Si Si Si O O O Si O Si O O O Si Si Si Si O O O O O O O O O O O Si Si O O Si O O Si O O O O O O O Hf Hf O O Hf O O O Hf O O Hf O Hf O O Hf O Hf O O Hf Hf O O Hf O O Hf O O O O Hf Hf Hf O O O O O Hf O Hf O O O O O O O O Hf Hf O O O Hf Hf Hf O O O O O O Hf Hf O Nd O O O Nd Sm O O Nd O Nd O Sm O O Nd Nd O O O", "tags": "00010100001101010001111001111001111101100101001000011001000111011110001111212111112121212121211111221211212122221112212222211211122122121222122211111111111111111111", "positions_angstrom": [[9.522, 5.212, 6.31], [1.116, 10.161, 7.52], [8.882, 2.516, 6.303], [1.376, 6.862, 12.215], [2.77, 6.05, 5.477], [8.069, 3.369, 12.073], [8.828, 3.955, 5.526], [6.67, 3.954, 8.876], [2.35, 8.626, 5.595], [1.227, 9.735, 5.93], [4.743, 5.0, 12.214], [9.551, 5.503, 12.381], [7.623, 1.512, 6.036], [4.183, 8.404, 9.825], [9.323, 7.994, 6.249], [3.36, 4.465, 9.054], [2.025, 3.406, 5.215], [4.542, 7.228, 8.76], [2.175, 1.933, 7.265], [2.753, 9.154, 10.08], [8.487, 1.267, 10.284], [0.818, 1.833, 9.428], [2.492, 2.119, 11.522], [5.944, 7.46, 7.942], [6.15, 8.318, 6.562], [5.365, 10.034, 12.169], [10.266, 6.933, 12.005], [10.459, 8.167, 9.263], [2.762, 0.12, 9.362], [8.635, 5.38, 7.677], [1.447, 2.0, 5.808], [7.335, 9.368, 10.464], [6.146, 2.173, 10.831], [5.135, 6.471, 12.707], [9.388, 4.17, 11.519], [1.424, 2.816, 10.6], [1.71, 0.561, 5.087], [4.266, 3.152, 9.425], [3.72, 7.257, 13.136], [3.375, 7.465, 6.046], [9.518, 6.581, 5.467], [7.634, 1.872, 11.505], [7.717, 8.217, 6.142], [4.28, 5.761, 9.387], [3.365, 7.484, 7.671], [2.111, 4.739, 6.191], [2.313, 8.06, 12.854], [8.258, 4.146, 8.652], [6.875, 0.624, 7.202], [3.033, 4.495, 7.486], [9.944, 7.774, 7.755], [9.885, 3.535, 18.014], [0.163, 3.229, 11.515], [5.924, 9.937, 6.654], [8.842, 2.826, 7.901], [9.864, 9.621, 9.717], [4.935, 7.755, 5.59], [0.576, 4.932, 6.689], [10.242, 9.147, 5.561], [1.556, 8.255, 9.426], [8.395, 10.263, 9.636], [5.784, 2.675, 9.287], [5.98, 1.523, 8.194], [9.938, 7.146, 10.413], [6.466, 8.923, 11.811], [9.008, 4.478, 10.001], [5.85, 6.427, 14.156], [1.67, 0.915, 8.418], [10.326, 1.927, 5.931], [8.086, 10.448, 8.047], [2.02, 4.212, 9.919], [5.949, 7.368, 11.606], [8.246, 4.997, 15.788], [6.996, 3.671, 18.437], [1.447, 4.437, 23.338], [8.466, 10.112, 17.007], [8.452, 5.882, 21.808], [10.163, 6.144, 17.63], [8.436, 8.542, 18.584], [10.174, 7.467, 19.146], [8.186, 0.814, 15.364], [1.392, 0.694, 19.716], [6.695, 2.046, 21.332], [10.341, 1.847, 19.106], [1.44, 1.994, 23.275], [6.702, 8.949, 16.029], [3.196, 3.289, 22.914], [1.304, 6.133, 19.658], [6.697, 3.296, 22.918], [1.674, 3.126, 19.041], [4.95, 9.688, 23.334], [3.098, 1.546, 18.957], [10.194, 7.289, 21.317], [5.175, 4.776, 18.032], [8.447, 1.141, 19.64], [1.066, 8.514, 18.308], [6.586, 1.824, 19.156], [5.075, 9.567, 17.146], [6.7, 10.016, 21.521], [8.453, 9.694, 23.332], [8.478, 4.971, 17.737], [3.2, 4.76, 21.522], [10.083, 3.113, 14.233], [6.804, 7.374, 19.24], [10.197, 10.015, 21.51], [3.758, 8.087, 16.585], [3.195, 2.039, 21.326], [10.145, 0.61, 17.543], [4.95, 0.631, 21.812], [10.2, 8.543, 22.9], [1.448, 0.628, 21.799], [10.189, 2.043, 21.32], [0.923, 0.764, 14.774], [4.913, 0.941, 19.782], [6.672, 6.19, 17.597], [8.448, 2.001, 23.284], [4.95, 5.879, 21.811], [2.429, 1.908, 16.78], [3.201, 8.542, 22.904], [6.71, 7.294, 21.326], [3.204, 7.288, 21.322], [3.202, 10.012, 21.514], [4.944, 4.44, 23.342], [4.639, 2.76, 18.046], [3.243, 5.617, 17.831], [1.45, 7.246, 23.27], [5.372, 8.662, 18.931], [4.248, 2.444, 15.857], [1.224, 2.716, 15.144], [8.46, 7.25, 23.282], [6.699, 4.767, 21.528], [3.025, 3.002, 14.322], [8.448, 0.635, 21.806], [1.449, 5.874, 21.804], [1.289, 4.794, 18.031], [4.943, 1.997, 23.288], [8.461, 6.06, 19.648], [4.955, 7.247, 23.28], [8.449, 4.444, 23.339], [10.199, 4.761, 21.518], [4.885, 4.428, 16.065], [6.705, 8.544, 22.91], [10.195, 3.29, 22.91], [1.451, 9.688, 23.325], [9.723, 10.182, 13.779], [6.641, 0.517, 17.662], [5.636, 2.317, 14.265], [7.815, 1.022, 12.816], [7.953, 3.046, 14.622], [6.17, 0.028, 14.234], [9.485, 8.956, 15.724], [5.133, 6.013, 19.687], [3.461, 6.133, 15.422], [4.46, 0.4, 15.727], [7.922, 7.244, 14.846], [2.462, 9.203, 11.684], [4.312, 2.882, 12.412], [1.791, 8.596, 14.267], [9.676, 7.952, 13.06], [3.151, 7.719, 19.009], [1.689, 9.83, 16.377], [7.367, 8.851, 13.186], [1.574, 4.607, 16.048], [3.312, -0.278, 18.098]]}, "notes_on_the_results": {"known_limit": "Where our DFT code holds a lanthanide's 4f shell in the core, it uses pslibrary's PAW files with an added f projector. That projector was set by agreement with VASP, so a repeat in VASP isn't wholly independent. "}, "run_times": ["melt and quench of 2 cells with the learned potential PET-MAD, 64 runs (164 atoms): 2,916 to 4,838 s each on 4 vCPUs (AMD EPYC, Intel Xeon).", "r²SCAN relaxation in our DFT code, 128 runs (164 atoms): 154 to 1,115 s each on 16 vCPUs (AMD EPYC, Intel Xeon).", "HSE06 single point in our DFT code, 4 runs (164 atoms): 474 to 1,267 s each on 16 vCPUs (AMD EPYC, Intel Xeon)."]}